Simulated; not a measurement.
{"formula": "La3Mg2In", "space_group": "P4/mmm", "property": "magnetic moments under pressure", "method": {"name": "r²SCAN, from cells of slightly less and more volume with the shape and atoms relaxed, at 0 K", "program": "dft", "known_error": "In our tests of r²SCAN on three strongly magnetic metals, the net moment's fall with pressure was within 12% of the measured one in two of them, but three times too small in YFe₂, and in 29 crystals whose d ln m/d ln V was 1 or more, another meta-GGA found no magnetic order in half, and typically differed by a factor of two in the rest."}, "caution": "The crystal's structure or ground state is in some doubt; see the notes after the results.", "structure": {"cell": {"a": 3.964, "c": 11.996}, "sites": [["La", "1a", 0, 0, 0], ["La", "2g", 0, 0, 0.3368], ["Mg", "2h", 0.5, 0.5, 0.1644], ["In", "1d", 0.5, 0.5, 0.5]], "relaxed_in": "r²SCAN", "starting_structure": "a calculated one from the Alexandria database"}, "values": {"log_moment_slope_with_log_volume": null, "hydrostatic_bulk_modulus_GPa": 35.0}, "ground_state": {"method": "r²SCAN", "program": "dft", "energy_above_hull_meV_per_atom": 34, "magnetic_order": "ferromagnetic", "kind_of_order_is_decided_in_this_method": false}, "notes_on_the_results": {"notes": ["With 2% less and more volume (steps of 0.02 in ln V), and the shape and atoms relaxed, in the same magnetic order, the pressure changes by +0.71 and −0.69 GPa, which is a bulk modulus of 35.0 GPa. Each 1% of volume changes a by 0.22% and c by 0.56%.", "The moments are lost when squeezed, so no slope is given. From the squeezed cell to the stretched one, the integral of the spin density's size is 0.000, 0.096 and 0.127 μB per atom.", "The remaining notes are on the crystal's structure and ground state.", "Another structure of this formula, one from Alexandria in space group Cmmm, lies 15 meV per atom below the crystal.", "The magnetic order is undecided, since the lowest states are too close to rank with confidence. DFT often gives a metal weak moments that the real one lacks, so this one's may not be real."]}, "run_times": {"this_property": ["r²SCAN relaxation in a fixed cell, 9 runs (6 atoms, 486 k-points, spin-polarised): from 36 s (1 step) to 7.5 min (4 steps) on 16 vCPUs (Intel Xeon), summing to 22 min."]}}